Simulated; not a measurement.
{"reaction": "[As(C₂H₄NO₂)(OH)₂] + C₂H₅NO₂ ⇌ [As(C₂H₄NO₂)₂(OH)] + H₂O", "what": "Exchange of hydroxide, oxide or water for C₂H₅NO₂, to give As(III) with 2 × glycinate, at a net charge of 0", "ligand": {"name": "glycinate", "as_a_neutral_molecule": "C₂H₅NO₂", "SMILES_without_its_movable_protons,_and_with_its_donors_numbered": "[NH2:1]CC([O-:2])=[O:3]"}, "about": "An equilibrium in water at 25 °C and infinite dilution, of the sort that decides what wet etches, cleans and polishes dissolve and keep in solution. A complex here has one central atom, and is given in its lowest form found, with whatever number of bound waters that has. Ions and ligands are crossed to fill series, so many of these species would really precipitate, polymerise or react further, or form too slowly to be seen, and none of that is considered.", "series": ["Exchange of hydroxide, oxide or water for C₂H₅NO₂, to give M(III) with 2 × glycinate, at a net charge of 0", "Exchange of hydroxide, oxide or water for L, with a charge of 0, to give As(III) with 2 × L, at a net charge of 0", "Exchange of hydroxide, oxide or water for C₂H₅NO₂, to give As(III) with n × glycinate, at a net charge of 0", "Exchange of hydroxide, oxide or water for C₂H₅NO₂, to give As(III) with 2 × glycinate, at a net charge of q"], "method": {"solvent": "There are two models of the water, both inside a continuum. The fuller one gives each solute 12 explicit outer waters, beyond any that are bound to its centre. The other has no outer waters. The continuum has no hydrogen bonds, and hydrates small or highly charged ions too weakly, so without outer waters a reaction that neutralises charge is often too favourable by many powers of ten.", "structures": "The learned potential OrbMol-v2, with a cheap continuum and corrections from DFT, searched the number of bound waters, the donors, the protons' places, the shape and the conformation. The lowest forms were then relaxed in B3LYP-D4 by PySCF, in C-PCM water with SMD's radii, with def2-SVP on H to F, def2-TZVP on heavier atoms (less the main groups' f functions), and diffuse functions on N, chalcogens and halogens. They were ranked by their free energy in ωB97M-V, the main method, less 8 kJ/mol for each bound water, which is our estimate of its gain from outer waters. The lowest was given outer waters, as were any close second and any likely form with one or two more bound waters, which may last only among outer ones. The lowest of those was then taken, by that method and the potential's vibrations, or by DFT's own where those were in doubt. It's used in every method. The model with no outer waters uses the form from which that cluster was begun, which needn't be its own lowest. Except under its clusters, a species is described below as it is with no outer waters.", "outer_waters": "The learned potential searched about 250 arrangements of the outer waters on that form, and B3LYP-D4 relaxed the whole of the likeliest cluster in which the solute keeps its protons and ligands. Its vibrations are from one-sided differences of DFT's forces, less the potential's estimate of their anharmonic error. A solute X has the chemical potential of X(H₂O)₁₂, less that of (H₂O)₁₂ at a twelfth of the liquid's concentration. One minimum so stands for the liquid's many arrangements. Bound waters may come off as it relaxes, which leaves more than 12 outer ones, and those further ones are subtracted at water's own chemical potential. The solute's conformation isn't searched again among the waters, so it may keep an inner hydrogen bond that they would really open. A free ligand, or an ion with only water's ligands, usually has the mean of two or three independent searches. Any CCSD(T) value with outer waters is ωB97M-V's, plus what CCSD(T) changes in the reaction without them, in which each proton is for this counted as H₃O⁺ less H₂O. There is none if a species has another form among the waters.", "free_energies": "All methods share the terms for nuclear motion: a rigid rotor with B3LYP-D4's unscaled harmonic vibrations, from differences of its forces, with Grimme's free-rotor entropy for modes under about 100 cm⁻¹. Small imaginary wavenumbers, which waters' nearly free turns often give, count as real. The terms include the spin's multiplicity and the symmetry number, which for a complex and its clusters is that of its donors on the nearest ideal polyhedron, halved if it's chiral and its ligand isn't. A linear complex has the whole molecule's, if that is larger. Other forms, conformers and orbital degeneracy aren't counted. Solutes are at 1 mol/L, and water is the pure liquid.", "energies": "Final energies are single points by PySCF, in the def2-TZVPD basis with density fitting, in SMD's continuum of water at 25 °C, with SMD18's radii for Br and I and at least 2 Å for each metal. Elements past Kr have def2's scalar-relativistic core potentials, and there is no other relativity, no spin–orbit coupling and no counterpoise correction. The second continuum is C-PCM, with 1.2 times the van der Waals radii (1.32 Å for H, and at least 2.4 Å for metals) and no surface tensions. The values in a vacuum are on the same structures. There most ions with two or more negative charges don't bind their last electrons, which only the basis holds in. CCSD(T) is a composite estimate of its basis limit in a vacuum, with ωB97M-V's solvation energy added: Hartree–Fock in quadruple zeta, MP2's correlation extrapolated from triple and quadruple zeta (both by PySCF), and Psi4's DLPNO-CCSD(T) less its local MP2 in triple zeta, with its normal cut-offs, but for a tight one on pairs and looser ones on triples. The bases are jun-cc-pV(n+d)Z for H, B to F and Al to Cl, cc-pwCVnZ for the d block, and aug-cc-pwCVnZ less its highest diffuse shell for the heavier p block, with core potentials from Cu on. The d block's outer cores and the heavier p block's d shells are correlated, and other cores are frozen. On 14 small reactions of ours, the local approximation was 0.014 eV (0.6% of their mean size) from canonical CCSD(T) on average, and at most 0.04 eV (3%), and bound every complex a little too weakly.", "water": "With outer waters, a water molecule's chemical potential is the step from (H₂O)₁₂ to (H₂O)₁₃, by the means of about 16 searches of each. Without them, it's that of one molecule in the continuum, at 55.34 mol/L.", "properties": "Charges, spins and Wiberg's bond orders are of ωB97M-V's orbitals in SMD, in intrinsic atomic orbitals that are built on the free atoms' Hartree–Fock orbitals. The frontier levels are that calculation's too, where the lowest empty one is often a diffuse state, and the dipole is about the centre of mass.", "tests": "Of 464 species that were searched again with twice the starts, 13 came out over 14 kJ/mol lower with outer waters, which is 2.5 powers of ten in a constant, and 13 as much higher. The largest fall was 25 kJ/mol. Of 925 searches of outer waters on ions that had several, 1 ended over 25 kJ/mol above their middle one, or the lower of two. Such a stray is left out, but wouldn't be noticed in a complex with a ligand, which nearly always has only one. In 189 reactions with no outer waters, ωB97M-V/def2-QZVPPD was 2.9 kJ/mol from the main method on average (4.2% of their free energies' mean size). In 189 reactions with no outer waters, ωB97M-V by Psi4 was 0.9 kJ/mol from the main method on average (1.3% of their free energies' mean size).", "runs": "The runs below include those on rival forms, whose warnings needn't apply to the forms that are used."}, "results": [{"model": "with 12 outer waters", "equation": "[As(C₂H₄NO₂)(OH)₂] + C₂H₅NO₂ ⇌ [As(C₂H₄NO₂)₂(OH)] + H₂O", "known_error": "We found too few measured constants of this sort to check it. As a rough guide, this is the check of our binding constants. Against 553 binding constants that were measured, or follow from measured constants, ωB97M-V's values with 12 outer waters were 2.5 powers of ten off on average (50% of their mean size), with a mean error of +1.8.", "scatter": "Independent searches of one solute's outer waters scatter by about 6 kJ/mol, which here is a standard deviation of about 1.5 in the value.", "log₁₀ K of exchange": {"ωB97M-V": -6.7, "PBE0-D3(BJ)": -6.6, "r²SCAN-D4": -7.7, "CCSD(T)": -6.3}, "agreement": "The 4 methods agree in sign, and span 1.4, or 21% of ωB97M-V's value. They share the structures and the model of the water, whose errors aren't in that spread."}, {"model": "with no outer waters", "equation": "[As(C₂H₄NO₂)(OH)₂] + C₂H₅NO₂ ⇌ [As(C₂H₄NO₂)₂(OH)] + H₂O", "known_error": "We found too few measured constants of this sort to check it. As a rough guide, this is the check of our binding constants. Against 553 binding constants that were measured, or follow from measured constants, ωB97M-V's values with no outer waters were 9.3 powers of ten off on average (185% of their mean size), with a mean error of +9.3.", "log₁₀ K of exchange": {"ωB97M-V": -4.2, "PBE0-D3(BJ)": -3.1, "r²SCAN-D4": -3.5, "LC-ωPBE-D3(BJ)": -4.1, "CCSD(T)": -3.8}, "agreement": "The 5 methods agree in sign, and span 1.1, or 26% of ωB97M-V's value. They share the structures and the model of the water, whose errors aren't in that spread.", "in_another_continuum": {"ωB97M-V in C-PCM": -1.5}}], "free_energy's_parts_kJ_per_mol": {"ωB97M-V energy in a vacuum": -102.8, "ωB97M-V SMD solvation": 108.8, "B3LYP-D4 nuclear motion, with spin and symmetry": 17.8, "total with no outer waters": 23.8, "ωB97M-V change to the model with outer waters": 14.4, "total with 12 outer waters": 38.1}, "species": [{"species": "[As(C₂H₄NO₂)(OH)₂]", "spin": "singlet", "coordination_number": 4, "shape": "seesaw", "opposite_each_other": ["OH and carboxyl O of C₂H₄NO₂"], "bonds_to_the_centre": [{"donor": "amine N of C₂H₄NO₂", "B3LYP-D4_lengths_Å": [2.067], "ωB97M-V_bond_orders": [0.59]}, {"donor": "carboxyl O of C₂H₄NO₂", "B3LYP-D4_lengths_Å": [2.47], "ωB97M-V_bond_orders": [0.17]}, {"donor": "OH", "B3LYP-D4_lengths_Å": [1.797, 1.83], "ωB97M-V_bond_orders": [0.84, 0.77]}], "ωB97M-V_charges_e": {"As": 1.34, "C₂H₄NO₂": -0.46, "OH, on average": -0.44}, "most_positive_proton": {"on": "O", "ωB97M-V_charge_e": 0.408, "B3LYP-D4_bond_length_Å": 0.972}, "ωB97M-V_levels_eV": {"highest filled": -9.626, "lowest empty": 1.08}, "ωB97M-V_dipole_D": 11.43, "ωB97M-V_SMD_solvation_energy_kJ_per_mol": -160.6, "CCSD_T1_diagnostic": 0.0158, "B3LYP-D4_zero_point_energy_kJ_per_mol": 256.4, "symmetry_number": 0.5, "searched": {"relaxations by the learned potential": 176, "constitutions ranked by DFT": 19, "forms that DFT began to relax": 9}, "other_forms": [{"form": "[AsO(C₂H₄NO₂)]", "spin": "singlet", "shape": "trigonal pyramidal", "donors": {"amine N of C₂H₄NO₂": 1, "carboxyl O of C₂H₄NO₂": 1, "O": 1}, "free_energy_above_it_with_no_outer_waters_kJ_per_mol": {"ωB97M-V": 9.7, "PBE0-D3(BJ)": 9.8, "r²SCAN-D4": 9.9, "LC-ωPBE-D3(BJ)": 8.8}}], "its_clusters_with_outer_waters": [{"hydrogen_bonds_given_to_the_outer_waters": 4, "hydrogen_bonds_taken_from_them": 4, "ωB97M-V_charge_on_them_e": -0.02, "B3LYP-D4_bonds_to_the_centre_Å": {"amine N of C₂H₄NO₂": [2.038], "carboxyl O of C₂H₄NO₂": [2.452], "OH": [1.798, 1.835]}, "ωB97M-V_chemical_potential_less_that_with_no_outer_waters_kJ_per_mol": -5.7}]}, {"species": "C₂H₅NO₂", "spin": "singlet", "the_ligands'_movable_protons_are_on": {"amine N": 1}, "most_positive_proton": {"on": "N", "ωB97M-V_charge_e": 0.39, "B3LYP-D4_bond_length_Å": 1.029}, "ωB97M-V_most_negative_donor's_charge_e": -0.76, "ωB97M-V_levels_eV": {"highest filled": -9.966, "lowest empty": 1.012}, "ωB97M-V_dipole_D": 15.44, "ωB97M-V_SMD_solvation_energy_kJ_per_mol": -195.6, "CCSD_T1_diagnostic": 0.016, "B3LYP-D4_zero_point_energy_kJ_per_mol": 213.5, "symmetry_number": 1, "searched": {"relaxations by the learned potential": 264, "constitutions ranked by DFT": 4, "forms that DFT began to relax": 11}, "its_clusters_with_outer_waters": [{"hydrogen_bonds_given_to_the_outer_waters": 3, "hydrogen_bonds_taken_from_them": 3, "ωB97M-V_charge_on_them_e": -0.06, "ωB97M-V_chemical_potential_less_that_with_no_outer_waters_kJ_per_mol": -8.4}, {"hydrogen_bonds_given_to_the_outer_waters": 2, "hydrogen_bonds_taken_from_them": 3, "ωB97M-V_charge_on_them_e": -0.11, "ωB97M-V_chemical_potential_less_that_with_no_outer_waters_kJ_per_mol": -5.4}, {"hydrogen_bonds_given_to_the_outer_waters": 3, "hydrogen_bonds_taken_from_them": 5, "ωB97M-V_charge_on_them_e": -0.12, "ωB97M-V_chemical_potential_less_that_with_no_outer_waters_kJ_per_mol": -6.4}]}, {"species": "[As(C₂H₄NO₂)₂(OH)]", "spin": "singlet", "coordination_number": 4, "shape": "seesaw", "opposite_each_other": ["amine N of C₂H₄NO₂ and amine N of C₂H₄NO₂"], "bonds_to_the_centre": [{"donor": "carboxyl O of C₂H₄NO₂", "B3LYP-D4_lengths_Å": [1.91], "ωB97M-V_bond_orders": [0.61]}, {"donor": "amine N of C₂H₄NO₂", "B3LYP-D4_lengths_Å": [2.208, 2.233], "ωB97M-V_bond_orders": [0.43, 0.43]}, {"donor": "OH", "B3LYP-D4_lengths_Å": [1.771], "ωB97M-V_bond_orders": [0.9]}], "ωB97M-V_charges_e": {"As": 1.31, "C₂H₄NO₂, on average": -0.41, "OH": -0.48}, "most_positive_proton": {"on": "O", "ωB97M-V_charge_e": 0.375, "B3LYP-D4_bond_length_Å": 1.015}, "ωB97M-V_levels_eV": {"highest filled": -9.588, "lowest empty": 0.958}, "ωB97M-V_dipole_D": 20.46, "ωB97M-V_SMD_solvation_energy_kJ_per_mol": -216.6, "CCSD_T1_diagnostic": 0.0159, "B3LYP-D4_zero_point_energy_kJ_per_mol": 405.9, "symmetry_number": 0.5, "searched": {"relaxations by the learned potential": 264, "constitutions ranked by DFT": 26, "forms that DFT began to relax": 9}, "other_forms": [{"form": "[AsO(C₂H₄NO₂)(C₂H₅NO₂)]", "spin": "singlet", "shape": "seesaw", "donors": {"carboxyl O of C₂H₅NO₂": 1, "amine N of C₂H₄NO₂": 1, "carboxyl O of C₂H₄NO₂": 1, "O": 1}, "the_ligands'_movable_protons_are_on": {"amine N": 1}, "free_energy_above_it_with_no_outer_waters_kJ_per_mol": {"ωB97M-V": -6.5, "PBE0-D3(BJ)": -3.7, "r²SCAN-D4": -5.8, "LC-ωPBE-D3(BJ)": -6.6}}], "B3LYP-D4_harmonic_wavenumbers_cm⁻¹": "24 55 74 90 109 154 168 194 242 262 275 285 337 353 430 502 519 578 591 611 648 689 716 732 888 908 913 939 971 1060 1069 1086 1136 1154 1186 1277 1284 1295 1310 1362 1364 1411 1416 1449 1566 1577 1594 1728 2842 3071 3087 3126 3150 3453 3477 3521 3554", "B3LYP-D4_atoms_Å": "As 0.000 0.000 0.000; N -1.664 1.444 -0.153; C -1.494 2.445 0.902; C -0.033 2.515 1.316; O 0.720 1.496 0.946; O 0.419 3.443 1.967; H -1.617 1.867 -1.084; H -2.555 0.947 -0.080; H -2.070 2.152 1.792; H -1.827 3.445 0.591; N 1.828 -0.975 0.831; C 2.254 -0.876 2.242; C 1.479 -1.791 3.195; O 1.981 -1.973 4.326; O 0.384 -2.292 2.791; H 2.553 -0.561 0.236; H 1.763 -1.958 0.546; H 3.325 -1.114 2.330; H 2.119 0.163 2.579; O -0.995 -0.732 1.268; H -0.464 -1.389 1.831", "its_clusters_with_outer_waters": [{"hydrogen_bonds_given_to_the_outer_waters": 2, "hydrogen_bonds_taken_from_them": 6, "ωB97M-V_charge_on_them_e": -0.27, "B3LYP-D4_bonds_to_the_centre_Å": {"carboxyl O of C₂H₄NO₂": [1.901], "amine N of C₂H₄NO₂": [2.203, 2.23], "OH": [1.782]}, "ωB97M-V_chemical_potential_less_that_with_no_outer_waters_kJ_per_mol": -7.0}], "the_first_cluster's_B3LYP-D4_atoms_Å": "As 0.000 0.000 0.000; N -1.896 1.121 -0.014; C -2.060 1.710 1.313; C -0.687 1.972 1.901; O 0.301 1.279 1.374; O -0.492 2.762 2.814; H -1.779 1.864 -0.722; H -2.675 0.512 -0.274; H -2.572 1.004 1.984; H -2.631 2.648 1.296; N 1.881 -0.873 0.822; C 2.422 -0.564 2.155; C 1.519 -0.926 3.327; O 1.924 -0.586 4.468; O 0.432 -1.546 3.124; H 2.570 -0.572 0.126; H 1.781 -1.897 0.691; H 3.376 -1.096 2.308; H 2.641 0.509 2.218; O -0.889 -1.242 0.917; H -0.387 -1.458 1.761; O -1.651 -0.217 4.444; H -1.210 -0.158 5.319; H -0.997 -0.718 3.911; O 3.271 2.756 0.652; H 3.988 3.391 0.505; H 2.895 2.991 1.542; O 1.663 2.645 -1.545; H 1.652 1.705 -1.784; H 2.210 2.691 -0.720; O -4.179 -0.852 3.752; H -3.273 -0.648 4.102; H -4.535 -1.528 4.347; O -3.510 -1.962 1.301; H -3.780 -1.559 2.161; H -2.610 -1.604 1.128; O 2.261 3.369 3.098; H 2.680 2.744 3.738; H 1.311 3.125 3.077; O 0.036 -4.286 2.612; H 0.160 -3.369 2.930; H -0.921 -4.345 2.376; O 3.474 1.605 4.852; H 2.981 0.760 4.693; H 4.381 1.425 4.565; O 0.170 -0.306 6.566; H 0.419 0.534 6.981; H 0.831 -0.436 5.840; O -0.948 3.475 -1.385; H 0.001 3.200 -1.446; H -1.168 3.817 -2.263; O -2.657 -4.479 1.969; H -2.794 -5.043 1.193; H -3.008 -3.589 1.705; O 1.612 -3.790 0.414; H 1.005 -4.040 1.155; H 1.097 -3.946 -0.392"}], "run_times": ["a search by a learned potential (OrbMol-v2, with a cheap continuum), with single points and forces by B3LYP-D4 in C-PCM water in PySCF (17 atoms): 433 s on 8 vCPUs (AMD EPYC).", "relaxation of the likeliest forms by B3LYP-D4 in C-PCM water, in PySCF, 2 runs (17 to 24 atoms): 524 to 771 s each on 8 vCPUs (AMD EPYC, Intel Xeon).", "a search by a learned potential (OrbMol-v2, with a cheap continuum), with single points by B3LYP-D4 in C-PCM water in PySCF, 3 runs (3 to 10 atoms): 18 to 89 s each on 8 vCPUs (AMD EPYC, Intel Xeon).", "relaxation of the likeliest forms by B3LYP-D4 in C-PCM water, in PySCF, 3 runs (3 to 10 atoms): 17 to 198 s each on 4 vCPUs (AMD EPYC).", "vibrations by B3LYP-D4 in C-PCM water, in PySCF, 3 runs (3 to 11 atoms): 5 to 176 s each on 4 vCPUs (AMD EPYC).", "def2-TZVPD single points in PySCF, in four functionals in SMD water, and in ωB97M-V also in C-PCM and a vacuum, 9 runs (3 to 21 atoms): 11 to 906 s each on 4 vCPUs (AMD EPYC, Intel Xeon).", "vibrations by B3LYP-D4 in C-PCM water, in PySCF, 3 runs (14 to 21 atoms): 206 to 579 s each on 16 vCPUs (AMD EPYC, Intel Xeon).", "a search of outer waters by a learned potential (OrbMol-v2, with a cheap continuum), 6 runs (46 to 57 atoms): 703 to 1,426 s each on 32 vCPUs (AMD EPYC, Intel Xeon).", "relaxation with outer waters by B3LYP-D4 in C-PCM water, in PySCF, 6 runs (46 to 57 atoms): 357 to 1,690 s each on 16 vCPUs (AMD EPYC, Intel Xeon).", "vibrations with outer waters by B3LYP-D4 in C-PCM water, in PySCF, 8 runs (46 to 57 atoms): 1,187 to 2,549 s each on 32 vCPUs (AMD EPYC, Intel Xeon).", "def2-TZVPD single points in PySCF, in three functionals in SMD water, 4 runs (46 to 50 atoms): 569 to 933 s each on 16 vCPUs (AMD EPYC).", "a search by a learned potential (OrbMol-v2, with a cheap continuum), with single points and forces by B3LYP-D4 in C-PCM water in PySCF (27 atoms): 603 s on 16 vCPUs (AMD EPYC).", "def2-TZVPD single points in PySCF, in three functionals in SMD water (57 atoms): 912 s on 32 vCPUs (AMD EPYC)."]}